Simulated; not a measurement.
{"formula": "Ca3Th2HfAs6", "space_group": "C2/m", "property": "electric field gradients and quadrupole couplings", "method": {"name": "r²SCAN+rVV10", "program": "dft", "known_error": "In our tests on 74 crystals, 83 quadrupole couplings of various elements lay typically 10% from the measured ones, and within 25% four times in five, though small ones can be far off."}, "notes": ["The gradients are for atoms at rest. Vzz is the tensor's principal value of largest size. A coupling is the size of eQVzz/h, for the isotope's tabulated quadrupole moment Q (Stone, IAEA, INDC(NDS)-0833, 2021). A site's number counts its element's sites in the structure's order.", "Spin–orbit coupling is left out, which can move the gradients at and beside Th and Hf. In our tests it moved some heavy elements' by next to nothing, and Bi's in Bi₂Se₃ by over half.", "We haven't compared a gradient at Th with measurement, so the known error doesn't cover it.", "The remaining notes are on the crystal's structure and ground state.", "With spin–orbit coupling a gap in r²SCAN+rVV10 is usually too narrow, so it needn't be nearer the real one than the gap without."], "caution": "The crystal's structure or ground state is in some doubt; see the notes after the results.", "structure": {"cell": {"a": 7.217, "b": 12.503, "c": 7.249, "beta": 109.49}, "sites": [["Ca", "2a", 0, 0, 0], ["Ca", "4g", 0, 0.3305, 0], ["Th", "4h", 0, 0.1661, 0.5], ["Hf", "2d", 0, 0.5, 0.5], ["As", "4i", 0.2635, 0, 0.7355], ["As", "8j", 0.2365, 0.3418, 0.7355]], "relaxed_in": "r²SCAN+rVV10", "starting_structure": "a calculated one from the Alexandria database"}, "values": {"sites": {"Ca1": {"Vzz_1e21_V_per_m2": 1.74, "asymmetry": 0.01, "isotope": "43Ca", "quadrupole_coupling_size_MHz": 1.71, "highest_NQR_line_MHz": 0.367}, "Ca2": {"Vzz_1e21_V_per_m2": -0.82, "asymmetry": 0.44, "isotope": "43Ca", "quadrupole_coupling_size_MHz": 0.804, "highest_NQR_line_MHz": 0.169}, "Th": {"Vzz_1e21_V_per_m2": 4.2, "asymmetry": 0.12, "isotope": "229Th", "quadrupole_coupling_size_MHz": 316, "highest_NQR_line_MHz": 94.4}, "Hf": {"Vzz_1e21_V_per_m2": -0.71, "asymmetry": 0.55, "isotope": "177Hf", "quadrupole_coupling_size_MHz": 57.6, "highest_NQR_line_MHz": 12.0}, "As1": {"Vzz_1e21_V_per_m2": 4.85, "asymmetry": 0.17, "Vzz_axis": "along its bonds to Ca and Hf", "isotope": "75As", "quadrupole_coupling_size_MHz": 36.5, "highest_NQR_line_MHz": 18.3}, "As2": {"Vzz_1e21_V_per_m2": 4.72, "asymmetry": 0.2, "Vzz_axis": "along its bonds to Ca and Hf", "isotope": "75As", "quadrupole_coupling_size_MHz": 35.5, "highest_NQR_line_MHz": 17.9}}}, "ground_state": {"method": "r²SCAN+rVV10", "program": "dft", "energy_above_hull_meV_per_atom": 28, "magnetic_order": "none"}, "notes_on_the_results": {"notes": ["By Löwdin's projections, As1's p orbital along the axis of Vzz holds 1.34 electrons, and the two across it 1.35 each on average; As2's p orbital along the axis of Vzz holds 1.35 electrons, and the two across it 1.35 each on average. These counts move charge from anions to cations, so they compare only between sites with like neighbours, and to about 0.03 electron. In our tests an imbalance of under 0.2 electron followed the gradient poorly.", "The remaining notes are on the crystal's structure and ground state.", "In r²SCAN+rVV10, a gap as narrow as this crystal's is often half the real one, or less."]}, "run_times": {"this_property": ["r²SCAN+rVV10 single point with electric field gradients (12 atoms, 5×5×5 k-mesh): 13 s on 16 vCPUs (Intel Xeon).", "r²SCAN+rVV10 single point (12 atoms, 5×5×5 k-mesh): 29 s on 16 vCPUs (Intel Xeon).", "Together these used 11 vCPU-minutes."]}}